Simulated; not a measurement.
{"formula": "RhPt6Al", "space_group": "P4/mmm", "property": "plasma frequency and Fermi velocity", "method": {"name": "r²SCAN", "program": "The DFT code and BoltzTraP2 26.3.1", "known_error": "In our tests on 28 metals, its plasma frequencies missed the measured ones by 13% in the median and were mostly too high, most of all in the magnets Fe and FeSn, at 1.7 and 2.6 times the measured."}, "notes": ["BoltzTraP2 interpolated the bands from 7140 irreducible k-points. The sums over the Fermi surface are at 300 K, without spin–orbit coupling. The plasma frequency is Drude's, unscreened. All electrons are taken to have one mean free path λ, which isn't calculated. Correlations that make electrons heavier are left out.", "These are the figures of the magnetic order that is given, and can change much with that order.", "The remaining notes are on the crystal's structure and ground state.", "The magnetic orders were compared without spin–orbit coupling, which is strong on Rh, and can change which is lowest.", "r²SCAN can give a metal moments that are too large, or that the real one lacks, and can choose the wrong order."], "caution": "The crystal's structure or ground state is in some doubt; see the notes after the results.", "structure": {"cell": {"a": 3.908, "c": 7.802}, "sites": [["Rh", "1a", 0, 0, 0], ["Pt", "1c", 0.5, 0.5, 0], ["Pt", "1d", 0.5, 0.5, 0.5], ["Pt", "4i", 0, 0.5, 0.2536], ["Al", "1b", 0, 0, 0.5]], "relaxed_in": "r²SCAN", "starting_structure": "a calculated one from the Alexandria database"}, "values": {"plasma_frequency_eV": 5.05, "rms_fermi_velocity_1e5_m_per_s": 3.63, "resistivity_times_mean_free_path_1e-16_ohm_m2": 8.38, "lowest_plasma_frequency_eV": 4.52, "highest_plasma_frequency_eV": 5.29, "resistivity_times_mean_free_path_along_best_axis_1e-16_ohm_m2": 7.78, "resistivity_times_mean_free_path_along_worst_axis_1e-16_ohm_m2": 9.91, "spin_polarisation_of_current_percent": 14}, "ground_state": {"method": "r²SCAN", "program": "dft", "energy_above_hull_meV_per_atom": 38, "magnetic_order": "ferromagnetic", "kind_of_order_is_decided_in_this_method": false}, "notes_on_the_results": {"notes": ["The plasma frequency is 5.29 eV in the ab plane and 4.52 along c, with a root mean square of 5.05.", "The resistivity times λ is 7.78 × 10⁻¹⁶ Ω m² in the ab plane and 9.91 along c, with a harmonic mean of 8.38.", "The mean plasma frequency is 3.81 eV for the majority spin and 3.31 eV for the minority spin, which add in squares. In these sums the two spins have 0.36 and 0.74 states per eV and atom, with root-mean-square velocities of 4.80 and 2.90 × 10⁵ m/s. With one relaxation time, the current's spin polarisation is 14%, in favour of the majority spin.", "The remaining notes are on the crystal's structure and ground state.", "The magnetic order is undecided, since the lowest states are too close to rank with confidence."]}, "run_times": {"this_property": ["r²SCAN single point with band energies, 28 runs (8 atoms, 800 k-points, spin-polarised): from 14 s (bands at 72 k-points) to 29 s (bands at 320 k-points) on 16 vCPUs (AMD EPYC), summing to 10 min.", "BoltzTraP2, band interpolation and Boltzmann transport, 5 runs (8 atoms, 19 bands): from 13 s (72 irreducible k-points) to 69 s (2,736 irreducible k-points) on 4 vCPUs (Intel Xeon), summing to 2.4 min.", "BoltzTraP2, band interpolation and Boltzmann transport (8 atoms, 19 bands, 7,140 irreducible k-points): 4.4 min on 32 vCPUs (AMD EPYC).", "Together these used 5.2 vCPU-hours."]}}